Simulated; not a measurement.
{"formula": "Ba(NH3)(BH4)2", "space_group": "Pnma", "property": "refractive index and optical absorption", "method": {"name": "r²SCAN by independent particles, moved to HSE06's gap, without excitons, local fields, phonons or spin–orbit coupling", "program": "dft", "known_error": "In our tests on 54 crystals with direct gaps over 1.2 eV, it missed the refractive index measured below the gap by 3% on average, while Abbe numbers were about a quarter too high, and absorption near the edge was often only half the measured."}, "notes": ["The onsets share the error of HSE06's gap. In our tests on 19 crystals other than halides to which it gave over 6 eV, HSE06 missed the measured gap, mostly an edge of absorption, by 0.65 eV on average, and was usually too narrow.", "Coordinates of k are in the reciprocal axes of the conventional cell.", "The remaining notes are on the crystal's structure and ground state.", "The gap in r²SCAN is typically 20 to 30% too narrow, by our tests."], "caution": "The crystal's structure or ground state is in some doubt; see the notes after the results.", "structure": {"cell": {"a": 12.733, "b": 5.007, "c": 9.178}, "sites": [["Ba", "4c", 0.1598, 0.25, 0.073], ["B", "4c", 0.228, 0.25, 0.3921], ["B", "4c", 0.4737, 0.25, 0.6603], ["N", "4c", 0.3813, 0.25, 0.0568], ["H", "4c", 0.1334, 0.25, 0.3718], ["H", "4c", 0.244, 0.25, 0.5233], ["H", "4c", 0.3921, 0.25, 0.7296], ["H", "4c", 0.4032, 0.25, 0.9504], ["H", "4c", 0.4503, 0.25, 0.5306], ["H", "8d", 0.0248, 0.0498, 0.8136], ["H", "8d", 0.0852, 0.5877, 0.6039], ["H", "8d", 0.2328, 0.5518, 0.835]], "relaxed_in": "r²SCAN", "starting_structure": "a measured one from the Crystallography Open Database"}, "values": {"refractive_index_at_long_wavelengths": 1.62, "electronic_permittivity": 2.61, "refractive_index_at_589_nm": 1.64, "refractive_index_at_589_nm_by_polarisation": {"along a": 1.64, "along b": 1.63, "along c": 1.64}, "birefringence_at_long_wavelengths": 0.003, "birefringence_at_589_nm": 0.004, "abbe_number": 49, "onset_of_direct_absorption_at_1_per_μm_eV": 7.33, "onset_above_band_gap_eV": 0.05, "onset_of_direct_absorption_at_10_per_μm_eV": 7.64, "direct_absorption_at_589_nm_per_μm": 0, "efficiency_of_an_ideal_solar_cell_0.5_μm_thick_by_direct_absorption_percent": 0.0}, "ground_state": {"method": "r²SCAN", "program": "dft", "energy_above_hull_meV_per_atom": 0, "magnetic_order": "none"}, "notes_on_the_results": {"notes": ["Every transition is moved up by 0.94 eV, which makes the least direct gap 7.32 eV, as in HSE06. The band gap in HSE06 is 7.27 eV, and without phonons nothing is absorbed between the two.", "The transition across r²SCAN's least direct gap, at a point near k = (0, 0.25, 0), is weak: its Kane energy 2|p|²/m is 0.21 eV, as a mean over polarisations (0.64 along a, 0.00 along b and 0.00 along c). The first transition at that point whose mean Kane energy is 1 eV or more lies 0.65 eV higher.", "Some polarisation reaches 1 per μm at 7.32 eV, and at 7.41 eV all of them do, a spread of 0.09 eV. By axis, it is first reached at 7.32 eV along a, 7.38 eV along b and 7.41 eV along c.", "Up to 14 eV, the mean ε₂, smoothed, has a peak of 5.0 at 9.2 eV.", "The remaining notes are on the crystal's structure and ground state.", "Its volume ends 5% smaller than in the measured structure from which it began, which is beyond the usual error.", "The crystal's relaxation began in space group P2_12_12_1 with 60 atoms in the primitive cell, and ended within 0.03 Å of the higher symmetry of space group Pnma."]}, "run_times": {"this_property": ["HSE06 single point with band energies (60 atoms, 8 k-points, bands at 9 k-points): 34 s on 16 vCPUs (AMD EPYC).", "r²SCAN single point with independent-particle optics, 2 runs (60 atoms, 36 k-points): 24 s (1 k-point for the optics, 124 empty bands) and 6.1 min (172 empty bands) on 16 vCPUs (AMD EPYC).", "Together these used 1.9 vCPU-hours."]}}